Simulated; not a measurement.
{"formula": "Mn6CoNi", "space_group": "P4/mmm", "property": "plasma frequency and Fermi velocity", "method": {"name": "r²SCAN", "program": "The DFT code and BoltzTraP2 26.3.1", "known_error": "In our tests on 28 metals, its plasma frequencies missed the measured ones by 13% in the median and were mostly too high, most of all in the magnets Fe and FeSn, at 1.7 and 2.6 times the measured."}, "notes": ["BoltzTraP2 interpolated the bands from 325 irreducible k-points. The sums over the Fermi surface are at 300 K, without spin–orbit coupling, averaged over magnetic domains. The plasma frequency is Drude's, unscreened. All electrons are taken to have one mean free path λ, which isn't calculated. Correlations that make electrons heavier are left out.", "These are the figures of the magnetic order that is given, and can change much with that order.", "The remaining notes are on the crystal's structure and ground state.", "r²SCAN puts the magnetic metals Cr, Fe and Co too low in energy beside many of their compounds, so one that has been made can seem unstable, most of all where that element is among its competing phases.", "A non-collinear magnetic order, of which none was calculated, may be lower.", "r²SCAN can give a metal moments that are too large, or that the real one lacks, and can choose the wrong order.", "r²SCAN's large moments on Mn made several metals' volumes over 5% too large in our tests."], "caution": "The crystal's structure or ground state is in some doubt; see the notes after the results.", "structure": {"cell": {"a": 5.194, "c": 3.772}, "sites": [["Mn", "2e", 0, 0.5, 0.5], ["Mn", "4j", 0.25, 0.25, 0], ["Co", "1b", 0, 0, 0.5], ["Ni", "1d", 0.5, 0.5, 0.5]], "relaxed_in": "r²SCAN", "starting_structure": "a calculated one from the Alexandria database"}, "values": {"plasma_frequency_eV": 3.21, "rms_fermi_velocity_1e5_m_per_s": 3.77, "resistivity_times_mean_free_path_1e-16_ohm_m2": 19.9, "lowest_plasma_frequency_eV": 2.79, "highest_plasma_frequency_eV": 3.4, "resistivity_times_mean_free_path_along_best_axis_1e-16_ohm_m2": 17.7, "resistivity_times_mean_free_path_along_worst_axis_1e-16_ohm_m2": 26.7, "spin_polarisation_of_current_percent": -29}, "ground_state": {"method": "r²SCAN", "program": "dft", "energy_above_hull_meV_per_atom": 66, "magnetic_order": "ferrimagnetic"}, "notes_on_the_results": {"notes": ["The plasma frequency is 3.40 eV in the ab plane and 2.79 along c, with a root mean square of 3.21.", "The resistivity times λ is 17.7 × 10⁻¹⁶ Ω m² in the ab plane and 26.7 along c, with a harmonic mean of 19.9.", "The mean plasma frequency is 1.91 eV for the majority spin and 2.58 eV for the minority spin, which add in squares. In these sums the two spins have 0.06 and 0.29 states per eV and atom, with root-mean-square velocities of 5.55 and 3.32 × 10⁵ m/s. With one relaxation time, the current's spin polarisation is 29%, in favour of the minority spin.", "The remaining notes are on the crystal's structure and ground state.", "In its magnetic order, a distortion strains the crystal by up to 2.5% and shifts atoms by up to 0.06 Å, which is averaged out in the structure that is given."]}, "run_times": {"this_property": ["r²SCAN single point with band energies, 3 runs (8 atoms, 900 k-points, spin-polarised): from 16 s (bands at 128 k-points) to 24 s (bands at 320 k-points) on 16 vCPUs (AMD EPYC), summing to 58 s.", "BoltzTraP2, band interpolation and Boltzmann transport, 2 runs (8 atoms, 12 bands): 8 s (128 irreducible k-points) and 9 s (325 irreducible k-points) on 4 vCPUs (AMD EPYC).", "Together these used 17 vCPU-minutes."]}}